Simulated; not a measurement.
{"formula": "Zr5Si4", "space_group": "P4_12_12", "property": "dilute substitutional solute", "of": {"solute": "B", "on_the_site_of": "Si"}, "method": {"name": "r²SCAN supercell, relaxed in a fixed cell and corrected for its strain", "program": "dft", "known_error": "In pure non-magnetic metals, plain r²SCAN missed 22 measured heats of solution by 0.13 eV on average and up to 0.5, 32 changes of volume by 0.6 Å³ and up to 3.8, with transition metals' the worst, and 18 bindings with a vacancy by 0.07 eV and up to 0.2, and all three heats at saturation were 0.3 to 0.7 eV too high; no compound was checked."}, "notes": ["One atom of B took the place of one of Si in a supercell of 72 atoms that repeats every 10.1 Å, and the atoms were relaxed in the fixed cell. Each of two unlike sites was calculated.", "An element's sites are numbered in the order in which the structure lists them."], "caution": "Some of these results are doubtful; see the notes after them.", "structure": {"cell": {"a": 7.14, "c": 13.063}, "sites": [["Zr", "4a", 0.1758, 0.1758, 0], ["Zr", "8b", 0.0009, 0.6485, 0.714], ["Zr", "8b", 0.0012, 0.855, 0.1233], ["Si", "8b", 0.052, 0.3, 0.8116], ["Si", "8b", 0.1479, 0.7951, 0.9279]], "relaxed_in": "r²SCAN", "starting_structure": "a calculated one from the Materials Project"}, "values": {"replaces": "Si", "site": ["Si", "8b", 0.052, 0.3, 0.8116], "heat_of_solution_from_its_element_eV": 0.21, "chemical_potential_of_the_replaced_atom_for_that_heat_from_its_element_eV": -1.24, "heat_of_solution_at_saturation_eV": 1.45, "change_of_volume_Å3_per_solute_atom": -7.8}, "ground_state": {"method": "r²SCAN", "program": "dft", "energy_above_hull_meV_per_atom": 0, "magnetic_order": "none"}, "notes_on_the_results": {"notes": ["Its heat of solution on Si1 is 0.21 eV, counted from α-rhombohedral B (space group R-3m). That is for the growth of the host that favours the solute most, with a chemical potential, counted from the element at 0 K, of −1.24 eV for Si, in equilibrium with solid ZrSi from the Materials Project and solid Zr₃Si₂ from the Materials Project. The heat would be 0.29 eV on Si2. At saturation the heat on Si1 is 1.45 eV, with chemical potentials, counted from the elements at 0 K, of −1.23 eV for B and −1.24 eV for Si, in equilibrium with solid ZrSi from the Materials Project, solid Zr₃Si₂ from the Materials Project and solid ZrB₂ from the Materials Project. The higher the heat at saturation, the less dissolves there. The other elements' sites weren't calculated, and may be cheaper.", "With the B on Si1, relaxing moves the nearest atoms: 1 Si by 0.12 Å inwards; 7 Zr by 0.07 Å inwards on average. The B ends 0.07 Å off the site, and as nearest neighbours has 1 Si at 2.30 Å and 7 Zr at 2.63 to 2.79 Å. By the cell's stress and the host's bulk modulus, each atom of B would shrink the crystal by 7.8 Å³, or 42% of a mean atom's volume. For the fixed cell's strain, 0.01 eV has been taken off its energy there. This state has no moments, and no run started with one on the solute.", "On Si2 the B would change the volume by −7.3 Å³, and has 1 Si at 2.26 Å and 6 Zr at 2.58 to 2.79 Å.", "No site between the atoms was calculated, and B usually prefers one in a metal. Each cell was relaxed again after the B had been pushed 0.3 Å off its place, so that no symmetry could hold it. That gained no more than 0.02 eV. A lower form may still have been missed. Zero-point motion and the entropy of vibrations are left out."]}, "run_times": {"this_property": ["Choice of a supercell: 2 s on 16 vCPUs (AMD EPYC).", "r²SCAN single point, 3 runs (36 atoms, 192 k-points): 95 s to 2.1 min each on 4 vCPUs (Intel Xeon 6975P-C), summing to 5.6 min.", "r²SCAN single point, 4 runs (72 atoms): from 90 s (18 k-points, spin-polarised) to 3.8 min (96 k-points) on 16 vCPUs (AMD EPYC), summing to 11 min.", "r²SCAN relaxation in a fixed cell, 6 runs (72 atoms, 18 k-points): from 67 s (4 steps) to 1.8 min (7 steps) on 16 vCPUs (AMD EPYC), summing to 8.1 min.", "Together these used 5.4 vCPU-hours.", "Its runs, timed or not, include those on the perfect crystal, but not any shared ones behind its elements' energies and its competing phases."]}}